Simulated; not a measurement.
{"formula": "FeAsS", "space_group": "P2_1/c", "property": "elastic stiffness", "method": {"name": "r²SCAN, from the stresses under strains of about 1% with the atoms relaxed, at 0 K", "program": "dft", "known_error": "In our tests of r²SCAN on semiconductors and insulators without moments, the bulk modulus was typically 6% from the measured one (167 crystals), and the shear modulus 4%, mostly too high (57)."}, "notes": ["The constants are the independent ones, in Voigt's notation, with x along a and y in the plane of a and b.", "The first three moduli are a polycrystal's, as Hill's means of Reuss's and Voigt's bounds, and they give the sound speeds and the Debye temperature. The hydrostatic bulk modulus is a single crystal's, in the limit of zero pressure. The minimum conductivity is Cahill's estimate of what vibrations alone would carry in the same solid fully disordered, at high temperature, and isn't the crystal's.", "An elastically stable crystal can still have unstable vibrations."], "structure": {"cell": {"a": 5.697, "b": 5.643, "c": 5.714, "beta": 111.72}, "sites": [["Fe", "4e", 0.2126, 0.0087, 0.2038], ["As", "4e", 0.3527, 0.6304, 0.1288], ["S", "4e", 0.1523, 0.1304, 0.8225]], "relaxed_in": "r²SCAN", "starting_structure": "a measured one from the Crystallography Open Database"}, "values": {"bulk_modulus_GPa": 152, "shear_modulus_GPa": 130, "young_modulus_GPa": 304, "poisson_ratio": 0.17, "elastically_stable": true, "elastic_constants_GPa": {"C11": 335, "C12": 55.1, "C13": 62.0, "C22": 377, "C23": 44.6, "C33": 339, "C44": 122, "C55": 111, "C66": 136, "C15": 13.4, "C25": -17.4, "C35": -26.6, "C46": -23.6}, "density_g_per_cm3": 6.34, "hydrostatic_bulk_modulus_GPa": 152, "bulk_modulus_bounds_GPa": [152, 153], "shear_modulus_bounds_GPa": [127, 133], "universal_anisotropy_index": 0.23, "bulk_over_shear_modulus": 1.17, "young_moduli_along_x_y_z_GPa": [314, 362, 317], "linear_compressibilities_along_x_y_z_per_TPa": [2.19, 2.08, 2.32], "longitudinal_sound_speed_km_per_s": 7.17, "transverse_sound_speed_km_per_s": 4.53, "mean_sound_speed_km_per_s": 4.99, "debye_temperature_K": 613, "minimum_lattice_thermal_conductivity_W_per_m_K": 1.5}, "measured": ["Measured: bulk modulus 123 GPa (powder, synchrotron X-ray diffraction in a diamond anvil cell to 28.2 GPa).", "Measured: density 6.163 g/cm³ (arsenopyrite, 298 K).", "Measured: density 6.07 g/cm³ (arsenopyrite).", "Measured: density 6.1 g/cm³ (arsenopyrite, 298 K)."], "ground_state": {"method": "r²SCAN", "program": "dft", "energy_above_hull_meV_per_atom": 5, "magnetic_order": "none"}, "notes_on_the_results": {"notes": ["The remaining notes are on the crystal's structure and ground state.", "At its size, the gap in r²SCAN is typically 20 to 40% too narrow, by our tests, and can be under half the real one."]}, "run_times": {"this_property": ["r²SCAN relaxation in a fixed cell for the elastic constants, 8 runs (12 atoms, 336 k-points): from 22 s (5 steps) to 38 s (4 steps) on 16 vCPUs (AMD EPYC), summing to 4.1 min."]}}